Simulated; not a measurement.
{"formula": "Na2Ta4O11", "space_group": "R-3c", "property": "point defect", "of": {"defect": "Ti on Ta's site", "site": ["Ta", "18e", 0.3633, 0, 0.25]}, "method": {"name": "r²SCAN supercell at one k-point, searched from several starting structures in PBEsol, relaxed in VASP, given its energies by single points in our DFT code, corrected for its size, and set against HSE06's band edges", "program": "VASP 6.6.1 for the supercells' structures, with our DFT code for their energies, our DFT code for the band edges and the permittivity, and pydefect 0.10.1 for the correction", "known_error": "Twenty-four acceptors' levels were 0.26 eV from measured ones on average, and mostly too deep; formation energies were 0.5 eV off for Schottky and Frenkel pairs, nearly all in halides, and a like calculation of neutral oxygen vacancies was 0.8 eV off. All those tests but the oxygen vacancies' had VASP's energies for the supercells, and not our DFT code's. The cells weren't relaxed again in our DFT code, which would usually change the energies only slightly."}, "notes": ["Where Ti has a partly filled d or f shell, its levels are less sure, since r²SCAN misplaces such a shell.", "The remaining notes are on the crystal's structure and ground state.", "In a wide-gap oxide of Ti, V, Nb, Ta, Mo or W, the gap in r²SCAN is typically 0 to 15% below the measured edge of absorption, by our tests.", "With spin–orbit coupling a gap in r²SCAN is usually too narrow, so it needn't be nearer the real one than the gap without."], "caution": "Some of these results are doubtful; see the notes after them.", "structure": {"cell": {"a": 6.212, "c": 36.685}, "sites": [["Na", "12c", 0, 0, 0.1655], ["Ta", "6b", 0, 0, 0], ["Ta", "18e", 0.3633, 0, 0.25], ["O", "12c", 0, 0, 0.0939], ["O", "18e", 0.752, 0, 0.25], ["O", "36f", 0.0319, 0.2775, 0.5307]], "relaxed_in": "r²SCAN", "starting_structure": "a measured one from the Crystallography Open Database"}, "values": {"host_band_gap_eV": 5.01, "stable_charges": null, "transition_levels": [{"charges": "+2/+1", "above_valence_band_eV": null, "below_conduction_band_eV": null}, {"charges": "+1/-1", "above_valence_band_eV": null, "below_conduction_band_eV": null}, {"charges": "-1/-2", "above_valence_band_eV": 4.57, "below_conduction_band_eV": 0.44}], "formation_energy_with_fermi_level_at_valence_band_top_eV": {"+2": null, "+1": null, "-1": 2.88, "-2": 7.45}, "formation_energy_with_fermi_level_in_mid_gap_eV": 0.37, "growth_for_these_energies": {"favours_the_defect": "most", "chemical_potentials_from_elements_at_0_K_eV": {"Ti": -7.78, "Ta": -8.21}, "in_equilibrium_with": ["O₂ gas at 1000 K and 1 bar", "solid NaTaO₃ from the Materials Project", "solid TiO₂ from the Materials Project"]}, "unpaired_electrons": {"+2": null, "+1": 0, "-1": 0, "-2": 1}}, "ground_state": {"method": "r²SCAN", "program": "our DFT code", "energy_above_hull_meV_per_atom": 0, "magnetic_order": "none"}, "notes_on_the_results": {"notes": ["Charges from +3 to −2 were calculated, in a supercell of 102 atoms whose images lie 10.8 Å apart. There, at one mean-value k-point, away from Γ, VASP relaxed 18 defect structures with PBEsol, and then, with r²SCAN, the best at each charge that the defect held. A relaxation stops, often at its first step in the second functional, once it is predicted to gain under 4 meV more in the first or 8 meV in the second, and that gain is counted. One that runs out of steps may have up to 50 meV left. The size correction (after Kumagai and Oba) uses a static permittivity of 43 to 75 by axis. Of two sites it is on the one that is lowest at a charge of −1, by 0.22 eV in PBEsol. Its other charges were started only there, and on another site its levels may differ.", "Aligned by the mean electrostatic potential, HSE06's valence-band top lies 0.71 eV below r²SCAN's, and its conduction-band bottom 0.31 eV above r²SCAN's, whose gap is 3.99 eV with the supercell's settings. These values leave out spin–orbit coupling, which narrows the ground state's gap by 0.13 eV. Unless it is said below, a deep level stays put while those edges move, so its depth changes by that edge's shift.", "The formation energies and levels are from single points in our DFT code with r²SCAN, at the same k-point, on the structures that VASP relaxed: the perfect cell's and the defect's at charges of +3, +2, +1, 0, −1 and −2, and also as the trapped hole distorts it. The elements' energies are our DFT code's too, as the chemical potentials are. The structures, the spins, the orbitals that decide which states count and the relaxation that follows a capture are VASP's. So are r²SCAN's own gap and band edges above.", "It isn't clear whether one of its orbitals shifts with a band edge from r²SCAN to HSE06, which leaves its level (+3/+2) unsettled.", "At a charge of −1, it has 6 O at 1.89 to 2.05 Å, where Ta had 6 O at 1.96 to 2.02 Å. At a charge of −2, with one unpaired electron and 61% of the atoms' spin on one Ti, it has 6 O at 1.94 to 2.05 Å, where Ta had 6 O at 1.96 to 2.02 Å. At a charge of +2, with one unpaired electron and 80% of the atoms' spin on two O, it has 6 O at 1.80 to 2.15 Å, where Ta had 6 O at 1.96 to 2.02 Å (of which 1 O is now 2.20 Å away), and lies 0.3 Å off the site, and one O atom has moved 1.6 Å off its site, and two O have formed a bond of 1.36 Å. At a charge of +3, it has 6 O at 1.77 to 2.14 Å, where Ta had 6 O at 1.96 to 2.02 Å (of which 1 O is now 2.23 Å away), and lies 0.4 Å off the site, and one O atom has moved 0.9 Å off its site, and two O have formed a bond of 1.39 Å.", "The following capture's numbers are only for information, and aren't settled, since one of its two states is never stable. At a charge of 0 the defect can capture an electron from the conduction-band bottom, which frees 3.87 eV. The atoms then move, by 2.6 amu^½ Å in mass-weighted distance, and give 1.19 eV to phonons, so the emission peaks at 2.68 eV. Of that relaxation, 0.34 eV is the correction for the cell's size, mostly for the ions' polarisation beyond it. The motion and its forces are only those within the cell. By the forces that set off that motion, the phonons' mean energy is 61 meV, and so the Huang–Rhys factor is 19. That makes the band 0.63 eV wide at half its height in the cold, and 0.70 eV at 300 K. The two states' parabolas cross 1.5 eV up, which is the classical barrier to capture without light. Any error in HSE06's gap passes into these energies. This capture is at the level (0/−1), 1.14 eV above the valence-band top and 3.87 eV below the conduction-band bottom. That isn't among the levels above, since the state at a charge of 0 misses being stable by 0.04 eV where it comes nearest. In that state the hole traps itself. 62% of its orbital is on one O, with 16% in all on two more O nearby. The first O's 2 bonds to Ta, of 1.91 Å, lengthen by 0.11 Å.", "The energy at a charge of +3 turns on whether one of its orbitals shifts with a band edge from r²SCAN to HSE06, so neither that nor its levels are settled. The closed shell at a charge of +1 came out unstable beside a stable open one, from whose structure it wasn't started. So a lower form or spin of it may have been missed, and its energy and levels aren't settled. Whether a charge more positive than +2 is stable isn't known, since that turns on an energy that this method can't give.", "With the Fermi level at the valence-band top, the formation energy is 1.74 eV at a charge of 0. By these runs that charge is never stable.", "O₂ is taken as no richer than at 1000 K and 1 bar, and all else is at 0 K. With the Fermi level near enough to the valence-band top, or less than 2.13 eV below the conduction-band bottom, its energy is below zero, so it would form until it had pushed the Fermi level back.", "Its structure at a charge of +1 isn't described here, and may differ by bonds that are broken or made. This Ti has no valence electron left to give once the defect's charge is −1, so at +3 the further holes are on the host's atoms. Only the nearest neighbours are listed, so longer bonds may be left out. In such a compound of Ta, HSE06's gap may be too wide as well as too narrow, and the levels' depths err with it. The edges' error also passes into the formation energies of charged states, and of those with a shallow or localised carrier.", "With two or more holes, this defect may have a lower structure than the search found, since two O atoms can then bond, and not every pair was tried. So the values that this is likeliest to change aren't given, and the others are for the structures that were found.", "The remaining notes are on the crystal's structure and ground state.", "The ground state's band edges weren't searched for again with spin–orbit coupling, so its gap with that may be too wide."]}, "run_times": {"this_property": ["Our DFT code, r²SCAN single point (34 atoms, 32 k-points): 26 s on 4 vCPUs (Intel Xeon).", "Our DFT code, HSE06 single point (34 atoms, 16 k-points): 34 s on 16 vCPUs (AMD EPYC).", "Our DFT code, r²SCAN single point with band energies (34 atoms, 50 k-points, bands at 4 k-points): 13 s on 4 vCPUs (AMD EPYC).", "Our DFT code, r²SCAN DFPT Γ-point phonons, permittivity and Born charges with their ground state (34 atoms, 32 k-points, further k-points of its own for the field's response): 93 s on 16 vCPUs (AMD EPYC).", "pydefect, finite-size charge corrections, 30 runs: 2 to 5 s each on 4 vCPUs, summing to 71 s.", "Our DFT code, r²SCAN single point, 8 runs (102 atoms, 1 k-point): from 36 s to 4.5 min (spin-polarised, charged cell) on 4 vCPUs (Intel Xeon), summing to 18 min.", "Our DFT code, r²SCAN single point with band energies (34 atoms, 50 k-points, bands at 13 k-points): 44 s on 4 vCPUs (Intel Xeon).", "Its runs, timed or not, include those on the perfect crystal, and any on an element, but not those behind its hull of competing phases."]}}